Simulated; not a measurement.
{"material": "amorphous Zn₆₅Ge₂₃Ga₁₂ oxide", "family": "amorphous oxide semiconductors", "design": {"base": "Zn", "second": "Ge", "second_percent": 23, "third": "Ga", "third_percent": 12, "fourth": null, "fourth_percent": 0}, "nominal_atomic_percent": {"Ga": 5.24, "Ge": 10.04, "O": 56.33, "Zn": 28.38}, "method": "One cell of this glass, which learned potentials quenched from the melt and DFT then relaxed. One cell's values scatter about the glass's. Springs kept the hot anions from pairing. So fast a quench leaves more disorder than a real glass has, and the composition may really crystallise or unmix. VASP then calculated the cells in r²SCAN+rVV10 at one k-point, without spin. A cell counts as relaxed if no force is over 0.15 eV/Å. A learned potential proposes how the ions follow a strain or a field, and directions in which it slides are pinned. That can leave one cell's modulus a fifth too high. The moduli are Voigt's averages, an upper bound. Neighbours are counted within 1.32 times the cation's usual distance to its three nearest anions, and their means are over the cations. The mean bond length averages each kind of bond's median. The formation energy is from the elements' crystals and molecules, whose runs had their own cutoff and k-meshes, with no correction. The electrons' responses are plain r²SCAN's. ε∞ is from our DFT code, by perturbation theory on a 3×3×3 mesh, with the cells as VASP had relaxed them. The ions' part of κ is VASP's, with Born charges from a finite field at one k-point. The spectrum is VASP's, of independent electrons on a 3×3×3 mesh, with the empty bands raised by HSE06's shift. Tauc's line is fitted where α is 30,000 to 200,000 per cm, and no gap is given where it ends well below the cells' lowest transitions. The index is at 633 nm, from our DFT code's ε∞, with that spectrum's dispersion.", "check_against_measurements": {"summary": "Against measurements on dense films and bulk glasses of oxides and oxynitrides, this method's mean error, and its root-mean-square error in a change, were: density 1% low and 5% (45 cases); Young's modulus 18% low and 21% (29 cases); index 1% high and 3% (34 cases); dielectric constant κ 3% low and 37% (76 cases); Tauc gap 13% low and 23% (31 cases, and 1 with no value). Over amorphous materials of all sorts, they were 1% high and 2% for 50 bond lengths, and 1% high and 13% for 53 coordination numbers. No formation energy or thermal conductivity was compared. Those cases had ε∞ from VASP's finite field at one k-point, so the index and κ with our DFT code's ε∞ haven't been compared with measurements.", "properties": {"density": {"bar": "met", "least_change_taken_as_resolved": "12%"}, "Young's modulus": {"bar": "missed, with an error in a change of 21% (23% among films), against a bar of 11% and 64% for predicting no change", "least_change_taken_as_resolved": "26%"}, "refractive index": {"bar": "missed, with an error in a change of 4.1% among films, against a bar of 3.5% and 19% for predicting no change", "least_change_taken_as_resolved": "7%"}, "dielectric constant κ": {"bar": "missed, with an error in a change of 37% (45% among films), against a bar of 15% and 90% for predicting no change", "least_change_taken_as_resolved": "57%"}, "mean bond length": {"bar": "missed, with an error in a change of 2.7% among films, against a bar of 2% and 22% for predicting no change", "least_change_taken_as_resolved": "4%"}, "mean coordination number": {"bar": "missed, with an error in a change of 13% (15% among films), against a bar of 10% and 69% for predicting no change", "least_change_taken_as_resolved": "17%"}}}, "atoms_in_the_cell": {"Ga": 6, "Ge": 10, "O": 58, "Zn": 29}, "density_g_per_cm3": 5.18, "youngs_modulus_gpa": 89.334, "mean_coordination": 4.222, "mean_bond_length_angstrom": 1.918, "formation_energy_ev_per_atom": -1.713, "static_dielectric_constant": 10.681, "refractive_index": 1.951, "bulk_modulus_gpa": 86.398, "shear_modulus_gpa": 33.643, "electronic_dielectric_constant": 3.671, "hse06_gap_between_levels_at_gamma_ev": 3.19, "failures": [], "structure_from_the_learned_potential": {"cubic_cell_side_angstrom": 10.859, "positions_angstrom": {"Ga": [[7.343, 9.75, 10.231], [1.594, 10.532, 2.87], [0.529, 4.959, 8.172], [10.009, 8.095, 3.468], [4.216, 6.772, 9.324], [0.37, 4.004, 0.418]], "Ge": [[8.291, 4.631, 7.238], [7.774, 9.298, 5.382], [3.362, 4.896, 0.781], [7.938, 1.846, 10.8], [1.527, 1.247, 0.116], [4.385, 5.96, 6.173], [3.168, 0.739, 5.089], [5.364, 9.77, 1.921], [8.313, 3.229, 4.481], [9.786, 6.715, 10.213]], "O": [[9.762, 2.282, 4.203], [6.755, 8.963, 1.016], [6.497, 8.781, 8.958], [0.481, 10.472, 4.319], [4.8, 8.522, 3.043], [9.717, 9.398, 2.205], [0.002, 6.64, 2.681], [8.642, 2.188, 9.243], [0.034, 7.843, 5.151], [4.292, 10.316, 0.661], [1.274, 10.49, 10.363], [5.521, 5.893, 4.822], [7.82, 3.231, 6.198], [6.24, 0.146, 2.738], [0.928, 9.502, 7.718], [6.075, 9.013, 5.81], [8.286, 6.085, 6.277], [1.524, 3.439, 8.061], [5.064, 2.82, 8.978], [8.823, 1.088, 1.257], [1.074, 4.735, 4.941], [8.082, 10.814, 4.567], [4.629, 1.601, 5.461], [0.274, 7.786, 10.535], [0.28, 2.375, 10.405], [6.604, 5.728, 2.358], [10.762, 5.194, 9.963], [3.446, 6.387, 1.747], [0.802, 6.589, 7.476], [5.001, 6.741, 7.635], [3.054, 9.986, 5.904], [2.997, 1.964, 10.446], [8.226, 8.015, 4.18], [3.085, 8.213, 9.455], [10.066, 0.999, 7.217], [6.653, 0.671, 6.858], [9.143, 9.915, 9.919], [3.681, 4.465, 6.678], [6.661, 0.65, 10.438], [8.718, 4.818, 3.843], [7.333, 3.412, 0.558], [1.022, 1.13, 1.829], [4.741, 3.883, 0.929], [3.25, 0.242, 3.427], [7.199, 4.9, 8.525], [3.253, 7.133, 5.415], [9.916, 4.07, 7.541], [1.864, 4.261, 1.373], [8.828, 9.121, 6.768], [4.303, 0.132, 8.353], [8.632, 6.453, 0.606], [5.731, 6.277, 10.256], [1.769, 9.027, 1.855], [1.821, 1.707, 5.646], [9.034, 7.04, 8.698], [6.874, 2.688, 3.659], [10.089, 3.871, 1.824], [3.148, 5.278, 9.896]], "Zn": [[10.756, 1.114, 5.414], [2.683, 10.176, 8.07], [2.111, 3.565, 6.016], [1.42, 6.497, 5.486], [6.968, 6.915, 8.589], [9.898, 10.103, 8.15], [1.07, 9.371, 5.78], [8.402, 4.867, 1.72], [8.186, 10.538, 2.566], [2.76, 9.26, 0.205], [5.8, 9.904, 7.588], [4.69, 0.983, 10.138], [1.705, 7.136, 2.098], [8.175, 1.457, 7.486], [3.252, 3.437, 8.922], [10.166, 1.947, 2.317], [6.06, 4.202, 9.994], [10.589, 2.345, 8.507], [1.257, 7.907, 8.838], [9.715, 7.35, 6.781], [6.078, 3.692, 2.241], [4.925, 6.555, 3.046], [5.156, 1.829, 7.352], [6.296, 0.954, 4.605], [6.737, 7.02, 0.864], [7.423, 6.221, 4.474], [10.506, 9.548, 0.446], [4.322, 8.771, 4.938], [10.789, 4.833, 3.471]]}}, "structure_relaxed_by_dft": {"cubic_cell_side_angstrom": 10.836, "positions_angstrom": {"Ga": [[7.318, 9.735, 10.223], [1.598, 10.489, 2.864], [0.539, 4.939, 8.155], [9.993, 8.083, 3.451], [4.221, 6.774, 9.297], [0.349, 3.982, 0.412]], "Ge": [[8.267, 4.627, 7.227], [7.762, 9.29, 5.368], [3.346, 4.886, 0.76], [7.935, 1.855, 10.777], [1.542, 1.254, 0.118], [4.383, 5.932, 6.163], [3.16, 0.728, 5.094], [5.333, 9.762, 1.943], [8.294, 3.224, 4.477], [9.768, 6.711, 10.202]], "O": [[9.753, 2.287, 4.206], [6.736, 8.959, 1.041], [6.461, 8.759, 8.954], [0.471, 10.411, 4.306], [4.783, 8.492, 3.046], [9.703, 9.387, 2.187], [10.807, 6.607, 2.65], [8.625, 2.208, 9.213], [0.039, 7.806, 5.131], [4.276, 10.319, 0.668], [1.281, 10.476, 10.328], [5.501, 5.831, 4.801], [7.783, 3.221, 6.194], [6.218, 0.155, 2.768], [0.918, 9.477, 7.714], [6.061, 8.995, 5.79], [8.225, 6.098, 6.28], [1.519, 3.402, 8.037], [5.077, 2.83, 8.958], [8.813, 1.078, 1.253], [1.112, 4.706, 4.896], [8.104, 10.807, 4.558], [4.604, 1.629, 5.454], [0.304, 7.757, 10.542], [0.267, 2.352, 10.378], [6.591, 5.719, 2.37], [10.721, 5.177, 9.936], [3.433, 6.391, 1.711], [0.824, 6.566, 7.448], [5.014, 6.736, 7.607], [3.057, 9.952, 5.92], [3.002, 1.999, 10.434], [8.201, 8.009, 4.157], [3.088, 8.223, 9.405], [10.028, 0.98, 7.202], [6.635, 0.666, 6.822], [9.121, 9.889, 9.909], [3.663, 4.447, 6.702], [6.644, 0.666, 10.423], [8.709, 4.818, 3.859], [7.329, 3.419, 0.572], [1.045, 1.133, 1.837], [4.73, 3.875, 0.924], [3.264, 0.211, 3.431], [7.196, 4.904, 8.532], [3.252, 7.109, 5.406], [9.904, 4.069, 7.482], [1.845, 4.263, 1.369], [8.811, 9.09, 6.755], [4.289, 0.154, 8.341], [8.599, 6.452, 0.606], [5.709, 6.268, 10.253], [1.774, 8.99, 1.841], [1.793, 1.68, 5.632], [9.038, 7.054, 8.676], [6.855, 2.682, 3.656], [10.054, 3.847, 1.824], [3.124, 5.279, 9.848]], "Zn": [[10.699, 1.072, 5.398], [2.685, 10.128, 8.073], [2.105, 3.53, 5.995], [1.422, 6.467, 5.458], [6.977, 6.916, 8.546], [9.863, 10.066, 8.138], [1.07, 9.331, 5.784], [8.388, 4.872, 1.73], [8.16, 10.51, 2.554], [2.768, 9.239, 0.195], [5.771, 9.881, 7.573], [4.687, 1.018, 10.124], [1.659, 7.094, 2.021], [8.147, 1.472, 7.467], [3.271, 3.459, 8.854], [10.154, 1.926, 2.326], [6.057, 4.21, 9.991], [10.583, 2.329, 8.464], [1.249, 7.877, 8.818], [9.706, 7.324, 6.754], [6.057, 3.676, 2.242], [4.879, 6.521, 3.042], [5.145, 1.831, 7.338], [6.285, 0.955, 4.622], [6.708, 7.019, 0.881], [7.394, 6.22, 4.441], [10.503, 9.546, 0.443], [4.308, 8.752, 4.93], [10.77, 4.805, 3.459]]}}, "run_times": ["r²SCAN response to a field in our DFT code, 4 runs (101 to 103 atoms): 28 to 30 s each on one H100."]}